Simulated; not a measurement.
{"formula": "KTl(CN)4", "space_group": "I4_1/a", "property": "band gap under pressure", "method": {"name": "r²SCAN, from cells of slightly less and more volume with the shape and atoms relaxed, at 0 K", "program": "dft", "known_error": "In our tests of r²SCAN on nine mostly stiff crystals without moments, the gap's dE/d ln V was on average 1.0 eV from the measured one and its dE/dP 7 meV per GPa, though a soft crystal's error per GPa can be many times that."}, "notes": ["The slopes leave out spin–orbit coupling, which can change them.", "The remaining notes are on the crystal's structure and ground state.", "The gap in r²SCAN is typically 20 to 30% too narrow, by our tests."], "caution": "Some of these results are doubtful; see the notes after them.", "values": {"gap_slope_with_pressure_meV_per_GPa": -114, "gap_slope_with_log_volume_eV": 1.16, "least_direct_gap_slope_with_log_volume_eV": 0.79, "hydrostatic_bulk_modulus_GPa": 10.2}, "structure": {"origin_choice": 2, "cell": {"a": 7.484, "c": 14.771}, "sites": [["K", "4a", 0, 0.25, 0.125], ["Tl", "4b", 0, 0.25, 0.625], ["C", "16f", 0.1537, 0.0653, 0.7105], ["N", "16f", 0.2179, 0.0149, 0.0053]], "relaxed_in": "r²SCAN", "starting_structure": "a measured one from the Crystallography Open Database"}, "ground_state": {"method": "r²SCAN", "program": "dft", "energy_above_hull_meV_per_atom": 493, "band_gap_eV": 5.96, "band_gap_with_spin_orbit_eV": 5.97, "magnetic_order": "none"}, "notes_on_the_results": {"notes": ["With 2% less and more volume (steps of 0.02 in ln V), and the shape and atoms relaxed, the pressure changes by +0.22 and −0.18 GPa, which is a bulk modulus of 10.2 GPa. Each 1% of volume changes a by 0.31% and c by 0.39%.", "The r²SCAN gap changes by −23 meV when squeezed and by +23 meV when stretched, so dE/d ln V is 1.16 eV and dE/dP is −113.7 meV per GPa.", "The least direct gap changes by −16 meV when squeezed and by +16 meV when stretched, so its dE/d ln V is 0.79 eV and its dE/dP is −77.4 meV per GPa.", "A slope of under 1 eV in the volume is within the method's error, so even its sign is unsure."]}, "run_times": {"this_property": ["r²SCAN relaxation in a fixed cell, 5 runs (20 atoms, 5×5×5 k-mesh): from 11 s (2 steps) to 24 s (4 steps) on 16 vCPUs (Intel Xeon), summing to 79 s.", "r²SCAN single point with band energies, 3 runs (20 atoms, 3×3×3 k-mesh, bands at 16 k-points): 12 to 13 s each on 4 vCPUs (Intel Xeon), summing to 37 s.", "Together these used 24 vCPU-minutes."]}}